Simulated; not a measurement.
{"formula": "CuSbAs2", "space_group": "I-42d", "property": "plasma frequency and Fermi velocity", "method": {"name": "r²SCAN+rVV10", "program": "The DFT code and BoltzTraP2 26.3.1", "known_error": "In our tests on 28 metals, its plasma frequencies missed the measured ones by 13% in the median and were mostly too high, most of all in the magnets Fe and FeSn, at 1.7 and 2.6 times the measured."}, "notes": ["BoltzTraP2 interpolated the bands from 1881 irreducible k-points. The sums over the Fermi surface are at 300 K, without spin–orbit coupling. The plasma frequency is Drude's, unscreened. All electrons are taken to have one mean free path λ, which isn't calculated. Correlations that make electrons heavier are left out."], "caution": "Some of these results are doubtful; see the notes after them.", "values": {"plasma_frequency_eV": 1.38, "rms_fermi_velocity_1e5_m_per_s": 4.45, "resistivity_times_mean_free_path_1e-16_ohm_m2": 119, "lowest_plasma_frequency_eV": 1.35, "highest_plasma_frequency_eV": 1.45, "resistivity_times_mean_free_path_along_best_axis_1e-16_ohm_m2": 107, "resistivity_times_mean_free_path_along_worst_axis_1e-16_ohm_m2": 126}, "structure": {"cell": {"a": 5.745, "c": 11.568}, "sites": [["Cu", "4a", 0, 0, 0], ["Sb", "4b", 0, 0, 0.5], ["As", "8d", 0.2059, 0.25, 0.125]], "relaxed_in": "r²SCAN+rVV10", "starting_structure": "a calculated one from the Alexandria database"}, "ground_state": {"method": "r²SCAN+rVV10", "program": "dft", "energy_above_hull_meV_per_atom": 67, "magnetic_order": "none"}, "notes_on_the_results": {"notes": ["The plasma frequency is 1.35 eV in the ab plane and 1.45 along c, with a root mean square of 1.38.", "The resistivity times λ is 126 × 10⁻¹⁶ Ω m² in the ab plane and 107 along c, with a harmonic mean of 119.", "In this method it has few carriers, whose number rests on a slight overlap of the bands, so these figures are only rough."]}, "run_times": {"this_property": ["r²SCAN+rVV10 single point with band energies (8 atoms, 245 k-points, bands at 46 k-points): 19 s on 4 vCPUs (AMD EPYC).", "r²SCAN+rVV10 single point with band energies, 9 runs (8 atoms, 245 k-points): from 12 s (bands at 105 k-points) to 2.0 min (bands at 941 k-points) on 16 vCPUs, summing to 4.9 min.", "BoltzTraP2, band interpolation and Boltzmann transport, 5 runs (8 atoms, 5 bands): from 3 s (46 irreducible k-points) to 20 s (1,881 irreducible k-points) on 4 vCPUs (Intel Xeon), summing to 37 s.", "Together these used 83 vCPU-minutes."]}}